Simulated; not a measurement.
{"material": "amorphous Zn₅₈Ga₄₂ oxide", "family": "amorphous oxide semiconductors", "design": {"base": "Zn", "second": "Ga", "second_percent": 42, "third": null, "third_percent": 0, "fourth": null, "fourth_percent": 0}, "nominal_atomic_percent": {"Ga": 19.0, "O": 54.75, "Zn": 26.24}, "method": "One cell of this glass, which learned potentials quenched from the melt and DFT then relaxed. One cell's values scatter about the glass's. Springs kept the hot anions from pairing. So fast a quench leaves more disorder than a real glass has, and the composition may really crystallise or unmix. VASP then calculated the cells in r²SCAN+rVV10 at one k-point, without spin. A cell counts as relaxed if no force is over 0.15 eV/Å. A learned potential proposes how the ions follow a strain or a field, and directions in which it slides are pinned. That can leave one cell's modulus a fifth too high. The moduli are Voigt's averages, an upper bound. Neighbours are counted within 1.32 times the cation's usual distance to its three nearest anions, and their means are over the cations. The mean bond length averages each kind of bond's median. The formation energy is from the elements' crystals and molecules, whose runs had their own cutoff and k-meshes, with no correction. The electrons' responses are plain r²SCAN's. The spectrum is of independent electrons on a finer mesh, with the empty bands raised by HSE06's shift. Tauc's line is fitted where α is 30,000 to 200,000 per cm, and no gap is given where it ends well below the cells' lowest transitions. The index is at 633 nm, from ε∞ in a finite field, with that spectrum's dispersion.", "check_against_measurements": {"summary": "Against measurements on dense films and bulk glasses of oxides and oxynitrides, this method's mean error, and its root-mean-square error in a change, were: density 1% low and 5% (45 cases); Young's modulus 18% low and 21% (29 cases); index 1% high and 3% (34 cases); dielectric constant κ 3% low and 37% (76 cases); Tauc gap 13% low and 23% (31 cases, and 1 with no value). Over amorphous materials of all sorts, they were 1% high and 2% for 50 bond lengths, and 1% high and 13% for 53 coordination numbers. No formation energy or thermal conductivity was compared.", "properties": {"density": {"bar": "met", "least_change_taken_as_resolved": "12%"}, "Young's modulus": {"bar": "missed, with an error in a change of 21% (23% among films), against a bar of 11% and 64% for predicting no change", "least_change_taken_as_resolved": "26%"}, "refractive index": {"bar": "missed, with an error in a change of 4.1% among films, against a bar of 3.5% and 19% for predicting no change", "least_change_taken_as_resolved": "7%"}, "dielectric constant κ": {"bar": "missed, with an error in a change of 37% (45% among films), against a bar of 15% and 90% for predicting no change", "least_change_taken_as_resolved": "57%"}, "mean bond length": {"bar": "missed, with an error in a change of 2.7% among films, against a bar of 2% and 22% for predicting no change", "least_change_taken_as_resolved": "4%"}, "mean coordination number": {"bar": "missed, with an error in a change of 13% (15% among films), against a bar of 10% and 69% for predicting no change", "least_change_taken_as_resolved": "17%"}}}, "atoms_in_the_cell": {"Ga": 20, "O": 57, "Zn": 27}, "density_g_per_cm3": 5.198, "youngs_modulus_gpa": 87.398, "mean_coordination": 4.34, "mean_bond_length_angstrom": 1.938, "formation_energy_ev_per_atom": -1.735, "bulk_modulus_gpa": 82.351, "shear_modulus_gpa": 33.027, "failures": [], "structure_from_the_learned_potential": {"cubic_cell_side_angstrom": 10.998, "positions_angstrom": {"Ga": [[8.527, 8.521, 9.92], [5.224, 3.833, 0.284], [6.979, 2.774, 8.677], [10.38, 4.046, 1.546], [8.95, 7.326, 1.358], [1.739, 8.056, 7.45], [8.373, 0.011, 7.922], [4.388, 7.378, 5.563], [8.5, 10.064, 4.693], [3.566, 5.62, 7.929], [10.859, 4.043, 4.964], [7.462, 8.108, 7.136], [2.698, 10.028, 9.959], [7.177, 7.328, 4.241], [8.482, 2.127, 5.826], [1.179, 4.289, 7.721], [3.407, 6.478, 10.748], [5.109, 0.623, 9.604], [2.481, 4.987, 2.145], [10.015, 7.22, 5.774]], "O": [[9.006, 10.212, 9.469], [4.555, 10.95, 5.368], [4.409, 7.71, 0.822], [8.484, 2.441, 9.758], [9.495, 1.163, 7.056], [10.208, 10.418, 4.085], [1.788, 0.239, 5.898], [7.076, 9.479, 3.524], [3.031, 0.899, 10.391], [7.139, 5.484, 4.723], [3.655, 4.641, 3.434], [10.68, 5.882, 4.681], [8.874, 6.913, 7.173], [2.899, 4.004, 8.438], [3.535, 4.773, 0.577], [7.032, 7.94, 8.938], [1.913, 6.761, 2.173], [4.391, 5.653, 6.26], [5.471, 2.634, 9.88], [8.032, 9.791, 6.576], [0.447, 0.942, 1.931], [5.765, 3.008, 1.85], [9.002, 3.265, 2.541], [10.507, 4.797, 8.347], [8.449, 0.677, 1.548], [10.931, 2.217, 4.588], [6.322, 5.306, 0.125], [6.88, 2.545, 6.722], [3.107, 1.517, 2.84], [1.847, 6.25, 7.625], [10.495, 8.322, 1.935], [9.753, 5.746, 2.017], [0.932, 4.032, 2.632], [6.808, 0.746, 8.615], [4.467, 6.474, 9.23], [6.205, 7.898, 5.814], [1.779, 9.596, 8.453], [7.617, 8.539, 0.585], [9.664, 7.211, 10.531], [7.013, 4.655, 8.132], [1.457, 4.011, 5.911], [3.312, 8.474, 6.517], [8.844, 8.075, 4.645], [2.012, 9.603, 3.468], [1.652, 6.817, 10.341], [0.811, 2.388, 8.223], [7.448, 6.75, 2.482], [0.357, 8.341, 6.252], [9.216, 3.832, 5.844], [8.079, 0.996, 4.451], [2.023, 9.633, 0.63], [10.935, 4.022, 10.863], [4.617, 7.918, 3.808], [4.446, 9.787, 9.413], [4.094, 1.038, 7.936], [6.166, 10.884, 0.148], [4.755, 3.042, 5.236]], "Zn": [[3.275, 10.444, 7.053], [2.239, 0.725, 1.146], [0.179, 6.736, 3.04], [5.912, 6.681, 1.412], [4.524, 2.853, 3.297], [10.974, 5.795, 9.986], [8.258, 4.913, 3.296], [2.695, 2.1, 8.841], [3.22, 4.267, 5.26], [0.416, 1.418, 6.534], [5.435, 9.667, 4.418], [6.156, 4.338, 5.929], [5.175, 1.533, 6.37], [10.282, 2.913, 9.37], [8.797, 4.969, 7.407], [7.425, 2.217, 1.904], [2.967, 0.171, 4.253], [6.413, 6.028, 9.336], [7.222, 10.176, 1.721], [9.713, 1.218, 3.139], [8.036, 0.69, 10.58], [0.317, 10.051, 2.415], [3.14, 8.278, 2.547], [5.616, 8.979, 10.672], [0.902, 8.026, 0.586], [1.322, 2.167, 3.239], [0.766, 9.792, 5.089]]}}, "structure_relaxed_by_dft": {"cubic_cell_side_angstrom": 10.916, "positions_angstrom": {"Ga": [[8.508, 8.45, 9.816], [5.172, 3.806, 0.284], [6.943, 2.754, 8.618], [10.298, 4.016, 1.559], [8.845, 7.244, 1.356], [1.671, 8.003, 7.444], [8.355, 0.033, 7.832], [4.297, 7.306, 5.473], [8.431, 9.984, 4.622], [3.524, 5.607, 7.87], [10.852, 4.047, 4.808], [7.36, 8.069, 7.075], [2.697, 9.93, 9.919], [7.102, 7.269, 4.199], [8.475, 2.143, 5.704], [1.162, 4.233, 7.667], [3.344, 6.439, 10.665], [5.071, 0.617, 9.545], [2.44, 4.967, 2.17], [9.943, 7.184, 5.765]], "O": [[9.005, 10.141, 9.377], [4.563, 10.843, 5.361], [4.349, 7.684, 0.79], [8.425, 2.452, 9.739], [9.462, 1.207, 6.983], [10.144, 10.342, 4.041], [1.819, 0.249, 5.879], [7.011, 9.367, 3.47], [3.07, 0.878, 10.337], [7.039, 5.444, 4.712], [3.657, 4.657, 3.433], [10.794, 5.927, 4.723], [8.766, 6.865, 7.144], [2.886, 3.993, 8.42], [3.475, 4.727, 0.581], [6.946, 7.918, 8.886], [1.864, 6.729, 2.092], [4.364, 5.6, 6.214], [5.421, 2.621, 9.794], [7.961, 9.737, 6.496], [0.466, 0.969, 1.86], [5.729, 2.971, 1.84], [8.905, 3.213, 2.509], [10.387, 4.718, 8.277], [8.413, 0.609, 1.512], [10.812, 2.164, 4.554], [6.269, 5.283, 0.138], [6.891, 2.513, 6.668], [3.11, 1.513, 2.84], [1.787, 6.175, 7.499], [10.372, 8.3, 1.895], [9.682, 5.704, 2.079], [0.885, 4.011, 2.759], [6.788, 0.725, 8.568], [4.431, 6.478, 9.16], [6.102, 7.872, 5.756], [1.719, 9.542, 8.444], [7.553, 8.46, 0.544], [9.6, 7.114, 10.453], [6.93, 4.632, 8.043], [1.458, 3.859, 5.871], [3.227, 8.395, 6.458], [8.787, 7.989, 4.583], [1.984, 9.539, 3.465], [1.615, 6.814, 10.165], [0.829, 2.346, 8.216], [7.352, 6.66, 2.452], [0.247, 8.394, 6.334], [9.157, 3.88, 5.656], [7.977, 0.992, 4.361], [2.048, 9.527, 0.691], [0.031, 3.977, 10.821], [4.554, 7.828, 3.712], [4.416, 9.682, 9.275], [4.09, 1.043, 7.88], [6.092, 10.787, 0.152], [4.734, 3.005, 5.223]], "Zn": [[3.291, 10.338, 7.046], [2.29, 0.729, 1.163], [0.165, 6.791, 3.05], [5.778, 6.617, 1.455], [4.53, 2.853, 3.305], [10.888, 5.723, 9.887], [8.142, 4.83, 3.3], [2.707, 2.093, 8.793], [3.201, 4.212, 5.246], [0.465, 1.44, 6.486], [5.38, 9.551, 4.383], [6.099, 4.318, 5.959], [5.207, 1.493, 6.332], [10.224, 2.86, 9.339], [8.714, 4.914, 7.284], [7.358, 2.125, 1.893], [2.981, 0.167, 4.257], [6.366, 5.991, 9.271], [7.129, 10.068, 1.689], [9.641, 1.205, 3.084], [7.991, 0.662, 10.487], [0.323, 10.002, 2.364], [3.097, 8.292, 2.42], [5.625, 8.846, 10.485], [0.829, 7.96, 0.536], [1.318, 2.097, 3.26], [0.763, 9.735, 5.086]]}}, "run_times": ["melt and quench on the learned potential PET-MAD-S 1.6 (with VASP's single points, to correct its pressure), 6 runs (97 to 104 atoms): 1,926 to 4,218 s each on 16 vCPUs (AMD EPYC, Intel Xeon).", "r²SCAN+rVV10 relaxation in VASP, 6 runs (97 to 104 atoms): 968 to 2,787 s each on 16 vCPUs (AMD EPYC, Intel Xeon).", "r²SCAN response to a field in VASP, 4 runs (97 to 104 atoms): 2,509 to 3,528 s each on 16 vCPUs (AMD EPYC, Intel Xeon).", "r²SCAN+rVV10 force constants in VASP, 4 runs (97 to 104 atoms): 1,203 to 1,726 s each on 16 vCPUs (AMD EPYC, Intel Xeon).", "r²SCAN+rVV10 elastic constants in VASP, 6 runs (97 to 104 atoms): 1,872 to 3,262 s each on 16 vCPUs (AMD EPYC, Intel Xeon).", "HSE06 levels in VASP, 4 runs (97 to 104 atoms): 290 to 530 s each on 16 vCPUs (AMD EPYC).", "r²SCAN optical spectrum in VASP, 4 runs (97 to 104 atoms): 1,189 to 3,331 s each on 16 vCPUs (AMD EPYC, Intel Xeon).", "r²SCAN response to a field in VASP (again, by damped steps, as the Born charges had missed their sum rule) (97 atoms): 3,724 s on 16 vCPUs (AMD EPYC)."]}